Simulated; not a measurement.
{"formula": "TaNb14Zn", "space_group": "P4/mmm", "property": "relaxed structure and formation energy", "method": {"name": "r²SCAN", "program": "dft", "known_error": "On alloys and other crystals with few anions or none in our tests, it missed measured formation enthalpies by 0.05 eV per atom and volumes by 1.5% on average. Its competing phases and elements may have used any of our builds. Put on one zero, their energies agreed within 0.13 meV per atom in nine of ten, but about one magnetic run in fifty ended in another state."}, "notes": ["A learned potential took the relaxation's first steps, and DFT finished it. No distortion of lower symmetry was looked for, except any that an order of spins or orbitals brings, so the crystal may be unstable against one.", "The values with spin–orbit coupling rest on a further run, with no atom moved. All the others leave it out.", "The hull is built from a list of measured and predicted phases of these elements, in the same method. Most of those were relaxed by a learned potential and then loosely by DFT, which in a few left the potential's cell as it was.", "In our tests the cohesive energies of 22 transition metals missed by 0.4 eV per atom on average, and a compound carries its elements' errors in proportion.", "The states at the Fermi level are averaged over about 0.1 eV.", "A label such as Nb1 counts that element's sites, in the structure's order.", "The formation energy is relative to bcc Ta, bcc Nb and hcp Zn.", "Our list of phases has no other structure of this formula, so none was compared."], "structure": {"cell": {"a": 6.585, "c": 6.583}, "sites": [["Ta", "1a", 0, 0, 0], ["Nb", "1b", 0, 0, 0.5], ["Nb", "1d", 0.5, 0.5, 0.5], ["Nb", "2e", 0, 0.5, 0.5], ["Nb", "2f", 0, 0.5, 0], ["Nb", "8r", 0.2475, 0.2475, 0.2533], ["Zn", "1c", 0.5, 0.5, 0]], "relaxed_in": "r²SCAN", "before_relaxation": {"source": "a calculated one from the Alexandria database", "space_group": "P4/mmm", "cell": {"a": 6.622, "c": 6.619}, "sites": [["Ta", "1a", 0, 0, 0], ["Nb", "1b", 0, 0, 0.5], ["Nb", "1d", 0.5, 0.5, 0.5], ["Nb", "2e", 0, 0.5, 0.5], ["Nb", "2f", 0, 0.5, 0], ["Nb", "8r", 0.248, 0.248, 0.2523], ["Zn", "1c", 0.5, 0.5, 0]]}}, "values": {"formation_energy_eV_per_atom": 0.001, "energy_above_hull_meV_per_atom": 26, "cohesive_energy_eV_per_atom": 6.22, "band_gap_eV": 0.0, "states_at_fermi_level_per_eV_per_atom": 1.11, "unenhanced_sommerfeld_coefficient_mJ_per_K2_per_mol_of_atoms": 2.61, "density_g_per_cm3": 9.0, "volume_Å3_per_atom": 17.84, "magnetic_order": "none", "formation_energy_with_spin_orbit_eV_per_atom": 0.001, "band_gap_with_spin_orbit_eV": 0.0, "states_at_fermi_level_with_spin_orbit_per_eV_per_atom": 1.11, "dimensions_of_bonding": 3, "is_polar": false, "nearest_neighbours_Å": {"Nb–Nb": 2.82, "Ta–Nb": 2.84, "Nb–Zn": 2.88}, "neighbours": {"Ta": "14 Nb (8 at 2.84 and 6 at 3.29 Å)", "Nb1": "12 Nb (8 at 2.82 and 4 at 3.29 Å) and 2 Ta at 3.29 Å", "Nb2": "12 Nb (8 at 2.86 and 4 at 3.29 Å) and 2 Zn at 3.29 Å", "Nb3": "14 Nb (8 at 2.84 and 6 at 3.29 Å)", "Nb4": "10 Nb (8 at 2.86 and 2 at 3.29 Å), 2 Ta at 3.29 Å and 2 Zn at 3.29 Å", "Nb5": "12 Nb (6 at 2.82 to 2.86 and 6 at 3.25 to 3.33 Å), 1 Ta at 2.84 Å and 1 Zn at 2.88 Å", "Zn": "14 Nb (8 at 2.88 and 6 at 3.29 Å)"}, "lowest_mixture_of_other_formulas": [{"formula": "TaNb15", "space_group": "Cmmm", "share_of_atoms": 0.826, "formation_energy_eV_per_atom": -0.001, "structure_is_by_analogy": true}, {"formula": "Nb6Zn7", "space_group": "R-3m", "share_of_atoms": 0.116, "formation_energy_eV_per_atom": -0.204, "structure_is_from": "the Materials Project"}, {"formula": "Ta3Nb13", "space_group": "Amm2", "share_of_atoms": 0.058, "formation_energy_eV_per_atom": -0.003, "structure_is_from": "Alexandria"}], "energy_above_that_mixture_meV_per_atom": 26}, "notes_on_the_results": {"notes": ["No lower state came from starting with parallel or opposed spins."]}, "run_times": {"relaxation_and_ground_state": ["The learned potential PET-MAD, first guess at the structure, which DFT may not use (16 atoms): 13 s on 4 vCPUs (AMD EPYC).", "r²SCAN single point, 13 runs (16 atoms): from 19 s (108 k-points, light settings) to 52 s (108 k-points, spin-polarised, light settings) on 4 vCPUs (Intel Xeon), summing to 7.3 min.", "r²SCAN single point (16 atoms, 686 k-points): 17 s on 16 vCPUs (Intel Xeon).", "r²SCAN relaxation (16 atoms, 128 k-points, 6 steps): 15 s on 16 vCPUs (Intel Xeon).", "r²SCAN single point with band energies (16 atoms, 150 k-points, bands at 98 k-points): 19 s on 16 vCPUs (Intel Xeon).", "r²SCAN single point with density of states (16 atoms, 5×5×5 k-mesh, 10×10×10 k-mesh for the density of states): 14 s on 16 vCPUs (Intel Xeon).", "r²SCAN+SOC single point with density of states (16 atoms, 5×5×5 k-mesh, 10×10×10 k-mesh for the density of states): 76 s on 16 vCPUs (Intel Xeon).", "Together these used 68 vCPU-minutes."]}}